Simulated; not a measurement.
{"formula": "MgZnTeSe", "space_group": "R3m", "property": "point defect", "of": {"defect": "Te on Se's site"}, "method": {"name": "r²SCAN+rVV10 supercell at one k-point, searched from several starting structures in PBEsol, corrected for its size, and set against HSE06's band edges", "program": "VASP 6.6.1, with our DFT code for the band edges and the permittivity, and pydefect 0.10.1 for the correction"}, "notes": ["Charges from +2 to −2 were calculated, in a supercell of 48 atoms whose images lie 11.3 Å apart. There, at one mean-value k-point, away from Γ, VASP relaxed 15 defect structures with PBEsol, and then, with r²SCAN+rVV10, the best at each charge that the defect held. A relaxation stops, often at its first step in the second functional, once it is predicted to gain under 4 meV more in the first or 8 meV in the second, and that gain is counted. One that runs out of steps may have up to 50 meV left. The size correction (after Kumagai and Oba) uses a static permittivity of 8.4.", "An electron that might trap itself beside it wasn't sought. Only the nearest neighbours are listed, so longer bonds may be left out. HSE06 often makes so wide a gap too narrow, by a few tenths of an eV or, in the widest, by over 2 eV, so levels may lie further from one edge or both than is given, and one just inside the true gap may be missed. The edges' error also passes into the formation energies of charged states, and of those with a shallow or localised carrier.", "The remaining notes are on the crystal's structure and ground state.", "The gap in r²SCAN+rVV10 is typically 20 to 30% too narrow, by our tests.", "With spin–orbit coupling a gap in r²SCAN+rVV10 is usually too narrow, so it needn't be nearer the real one than the gap without."], "caution": "Some of these results are doubtful; see the notes after them.", "structure": {"cell": {"a": 4.263, "c": 20.817}, "sites": [["Mg", "3a", 0, 0, 0], ["Zn", "3a", 0, 0, 0.4881], ["Te", "3a", 0, 0, 0.8654], ["Se", "3a", 0, 0, 0.37]], "relaxed_in": "r²SCAN+rVV10", "starting_structure": "a calculated one, made by putting other elements into a structure from the Materials Project or the Crystallography Open Database and relaxing it with the learned potential PET-OMat"}, "values": {"host_band_gap_eV": 2.54, "stable_charges": [0], "transition_levels": [], "formation_energy_with_fermi_level_at_valence_band_top_eV": {"0": -0.11}, "formation_energy_with_fermi_level_in_mid_gap_eV": -0.11, "growth_for_these_energies": {"favours_the_defect": "most", "chemical_potentials_from_elements_at_0_K_eV": {"Te": -0.09, "Se": -0.98}, "in_equilibrium_with": ["the phases into which the crystal would decompose, in its place", "solid MgSe from the Materials Project", "solid MgTe from the Materials Project"]}, "opposite_growth": {"chemical_potentials_from_elements_at_0_K_eV": {"Te": 0.0, "Se": -0.59}, "in_equilibrium_with": ["the phases into which the crystal would decompose, in its place", "solid ZnTe from the Materials Project", "solid ZnSe from the Materials Project"], "adds_to_formation_energy_eV": 0.3}}, "ground_state": {"method": "r²SCAN+rVV10", "program": "our DFT code", "energy_above_hull_meV_per_atom": 38, "magnetic_order": "none"}, "notes_on_the_results": {"notes": ["Its formation energy is below zero at every Fermi level, so either the crystal takes up this defect in bulk, or a competing phase that would limit it isn't listed.", "Aligned by the mean electrostatic potential, HSE06's valence-band top lies 0.27 eV below r²SCAN+rVV10's, and its conduction-band bottom 0.10 eV above r²SCAN+rVV10's, whose gap is 2.16 eV with the supercell's settings. These values leave out spin–orbit coupling, which narrows the ground state's gap by 0.25 eV. Unless it is said below, a deep level stays put while those edges move, so its depth changes by that edge's shift.", "The defect is neutral at every Fermi level, with no level in the gap.", "At a charge of 0, it has 1 Zn at 2.60 Å and 3 Mg at 2.74 Å, where Se had 1 Zn at 2.46 Å and 3 Mg at 2.58 Å.", "These energies put the crystal 38 meV per atom above its competing phases of other formulas, so it is taken as level with them, which narrows the chemical potentials' range or fixes them."], "on_the_method": {"known_error": "This sort of defect wasn't checked systematically, but donors' levels deeper than 0.1 eV were 0.4 eV from measured ones on average, and anion vacancies' 0.6 eV; formation energies were 0.5 eV off for Schottky and Frenkel pairs, nearly all in halides, and a like calculation of neutral oxygen vacancies was 0.8 eV off."}}, "run_times": {"this_property": ["Our DFT code, r²SCAN single point, 2 runs (4 atoms): 8 s (108 k-points) and 24 s (392 k-points) on 4 vCPUs.", "Our DFT code, r²SCAN single point with band energies, 2 runs (4 atoms, 108 k-points): 4 s (bands at 3 k-points) and 12 s (bands at 68 k-points) on 4 vCPUs (Intel Xeon).", "Our DFT code, HSE06 single point (4 atoms, 108 k-points): 14 s on 16 vCPUs (AMD EPYC).", "Our DFT code, r²SCAN single point with band energies (4 atoms, 196 k-points, bands at 4 k-points): 7 s on 4 vCPUs (AMD EPYC).", "Our DFT code, r²SCAN DFPT Γ-point phonons, permittivity and Born charges with their ground state (4 atoms, 196 k-points, further k-points of its own for the field's response): 57 s on 4 vCPUs (AMD EPYC).", "pydefect, finite-size charge corrections, 13 runs: 2 to 3 s each on 4 vCPUs (AMD EPYC), summing to 34 s.", "Its runs, timed or not, include those on the perfect crystal, and any on an element, but not those behind its hull of competing phases."]}}